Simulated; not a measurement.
{"material": "amorphous SiO₂/largely crystalline HfO₂ with an oxide layer of 75% Po and 25% La", "family": "dipole layers between amorphous silica and largely crystalline hafnia", "design": {"dopant": "La", "codopant": "Po", "share": 75}, "added_cations_1e14_per_cm2": {"La": 1.81, "Po": 5.44}, "method": "Learned potentials made this structure. NEP89 quenched the two films, and PET-MAD relaxed them, and then, with every mass set to 25 u, melted the middle of the stack at 5000 K, held it at 3200 K for 4.5 ps, cooled it to 1400 K in 9 ps and then to 100 K, and relaxed it. r²SCAN at 500 eV (PAW, Γ point, dipole correction) then relaxed it for up to 12 steps, towards 0.12 eV/Å. Atoms tagged 0 stayed where the potentials put them, and those tagged 2 moved as one body. The undoped stacks' and crystalline oxides' values were calculated beforehand in the DFT code, with the same PAW files. A threshold shift is the vacuum step of a blank, which is the same stack with a layer of HfO₂, less this stack's.", "check_against_measurements": "This method missed its check: for six elements, differences between mean shifts were 0.32 V off, where 0.25 was allowed and predicting no change gives 0.44. That supports a large change's direction, and not its size. The other quantities are unchecked. No measured shift was compared for Po.", "limits": "There is no silicon channel, gate metal or fixed charge, and the layer was put at the interface by hand. The potentials have no explicit long-range electrostatics. PET-MAD's energies favour large dipoles more than r²SCAN's do, so it probably exaggerates differences between layers. The slab's free faces can set its gap. The melt's height is fixed by an assumed volume for each oxide, which the added thickness mostly repeats.", "note": "This is one small glass. Its step scatters from glass to glass by 0.6 to 1.2 V, depending on the layer, so only the mean of many is a prediction. A state's shares are as the DFT code divides it among the atoms, and another division would give other shares.", "zero_of_the_shifts": "The blank only adds HfO₂ to HfO₂, which should shift nothing, yet its vacuum step lies 0.26 ± 0.05 V from that of the stack with no layer, for an unknown cause. So the zero of these shifts is unsure by about that much, and those from the blank were mostly more negative than the measured ones.", "threshold_shift_of_all_cells_V": {"mean": -0.697, "standard_error": 0.066, "cells": 127, "mean_from_the_stack_with_no_layer": -0.438}, "r2SCAN": {"vacuum_step_hafnia_less_silica_eV": -1.456, "slab_gap_eV": 3.271, "highest_filled_state_shares": {"Si": 0.0, "O": 0.95, "Hf": 0.05, "Po": 0.0, "La": 0.0}, "lowest_empty_state_shares": {"Si": 0.02, "O": 0.47, "Hf": 0.03, "Po": 0.47, "La": 0.01}, "threshold_shift_V": -0.339, "largest_force_left_eV_per_angstrom": 1.088, "dopants": {"La": {"effective_coordination_number": 5.56, "oxygen_bond_angstrom": 2.43, "share_of_its_oxygens_on_Si": 0.17, "share_of_its_oxygens_on_Hf": 0.67}, "Po": {"effective_coordination_number": 3.67, "oxygen_bond_angstrom": 2.079, "share_of_its_oxygens_on_Si": 0.29, "share_of_its_oxygens_on_Hf": 0.62}}, "Si_O_Si_bridges": 43, "oxygens_on_one_Si": 10, "O_O_bonds": 0}, "structure_from_the_learned_potentials": {"cell_angstrom": [10.5, 10.5, 29.0], "elements": "Si O O Si O O Si O O O O O O O O O O O Si Si O Si O O O O Si Si O O Si O O Si Si O Si O Si Si O O O O Si Si O O O O O O O Si Si O O O Si Si Si O O Si O O O Si O O O Si O O O O Hf O O O O Hf O O O O Hf O O O O O O Hf O Hf O O Hf O O O O Hf Hf Hf Hf Hf O Hf Hf Hf Hf O Hf Hf Hf O Hf O O O O Hf O Hf O O O O O O O O O O Hf O O Hf O Hf O O O O Po O O Po O O Po O La O O O O Po O O Po O La O Po", "tags": "00100110100011011001000010011011101100100111100001101101110010010111010111121121111211222212122221221222112121112122112211122111221212221122211211111111111111111111111", "positions_angstrom": [[9.808, 4.388, 5.852], [6.827, 3.411, 7.646], [2.728, 8.265, 11.832], [0.954, 9.727, 6.299], [6.502, 7.398, 5.303], [4.942, 6.805, 9.779], [2.95, 4.458, 8.968], [2.878, 5.903, 8.208], [8.641, 7.479, 9.624], [0.759, 0.532, 5.313], [5.803, 4.938, 5.855], [9.678, 7.114, 7.307], [9.589, 6.56, 11.869], [2.323, 2.051, 11.345], [9.866, 4.404, 7.466], [3.092, 8.362, 9.08], [9.09, 1.498, 11.764], [4.779, 7.23, 7.14], [6.358, 0.833, 6.287], [8.548, 0.181, 10.998], [8.28, 4.0, 5.457], [10.03, 7.358, 5.744], [0.396, 3.266, 5.359], [7.738, 0.859, 7.186], [6.222, 4.587, 9.962], [0.888, 8.255, 5.618], [6.811, 3.658, 6.049], [9.992, 6.894, 10.319], [1.841, 10.202, 10.372], [4.859, 0.7, 7.003], [0.078, 4.125, 8.869], [4.81, 5.447, 12.194], [5.762, 2.176, 12.689], [3.263, 0.778, 7.438], [5.816, 3.4, 8.952], [2.976, 4.729, 10.539], [3.914, 7.117, 8.483], [10.159, 9.804, 7.321], [5.764, 1.306, 11.331], [6.037, 6.415, 6.498], [4.265, 3.652, 8.464], [0.284, 3.188, 12.616], [5.951, 2.079, 9.879], [1.595, 3.706, 8.563], [5.681, 5.814, 10.836], [0.844, 1.93, 6.164], [7.196, 6.24, 7.657], [6.655, 10.052, 5.306], [10.175, 5.834, 5.177], [0.892, 8.057, 13.655], [10.465, 5.506, 9.698], [2.39, 1.992, 6.727], [0.723, 7.881, 10.197], [2.961, 0.874, 10.512], [7.415, 8.677, 5.7], [9.213, 9.38, 11.735], [9.971, 3.031, 9.892], [3.304, 1.151, 8.973], [9.21, 0.554, 7.833], [8.287, 7.394, 8.075], [2.158, 9.032, 13.205], [6.299, 2.237, 5.442], [8.869, 8.301, 5.056], [2.118, 8.644, 10.339], [10.222, 1.77, 7.364], [6.95, 0.156, 11.275], [4.369, 0.426, 11.225], [8.298, 5.61, 12.307], [7.6, 8.695, 7.343], [8.963, 0.281, 9.423], [2.43, 9.941, 6.967], [9.639, 2.971, 11.468], [9.16, 2.024, 16.31], [8.247, 7.956, 15.943], [6.533, 5.183, 20.256], [6.172, 9.104, 23.933], [8.069, 10.062, 19.467], [10.1, 4.805, 16.294], [2.673, 9.107, 23.935], [8.358, 6.332, 17.905], [9.788, 0.334, 20.275], [6.57, 7.44, 16.928], [7.025, 6.342, 11.621], [4.418, 6.701, 21.93], [2.509, 5.341, 20.246], [2.945, 2.477, 19.02], [4.416, 2.703, 23.507], [9.67, 6.665, 23.892], [0.92, 9.426, 22.121], [2.67, 3.852, 23.944], [6.578, 0.653, 15.94], [6.168, 1.41, 23.877], [3.911, 1.387, 15.076], [2.67, 0.041, 22.401], [0.912, 1.456, 21.922], [6.172, 0.042, 22.404], [4.416, 1.451, 21.921], [9.228, 8.262, 19.552], [9.671, 0.045, 22.407], [9.672, 9.109, 23.939], [9.369, 5.372, 20.244], [4.421, 9.424, 22.116], [7.92, 1.454, 21.925], [4.422, 7.957, 23.511], [9.637, 8.033, 17.489], [9.834, 4.693, 18.346], [0.918, 2.703, 23.512], [10.441, 0.397, 16.288], [6.165, 3.852, 23.934], [1.023, 1.469, 19.743], [7.839, 6.727, 19.835], [7.401, 3.179, 20.092], [7.923, 7.958, 23.512], [7.689, 1.453, 18.857], [6.168, 5.292, 22.41], [2.669, 5.293, 22.417], [2.885, 1.861, 16.965], [3.41, 6.903, 18.253], [0.921, 7.96, 23.516], [9.668, 1.413, 23.882], [0.089, 3.118, 19.22], [2.649, 0.214, 20.313], [1.311, 1.701, 15.346], [9.67, 5.295, 22.418], [7.923, 6.704, 21.929], [1.774, 1.994, 13.287], [1.234, 0.864, 17.808], [6.156, 10.47, 20.292], [7.921, 4.178, 22.124], [7.924, 9.426, 22.119], [0.587, 6.506, 18.227], [2.67, 6.664, 23.888], [5.571, 2.752, 19.796], [2.666, 1.41, 23.872], [0.919, 4.179, 22.129], [6.173, 6.662, 23.882], [7.215, 2.185, 17.032], [9.03, 10.0, 17.622], [4.416, 4.175, 22.119], [7.918, 2.706, 23.511], [9.668, 3.854, 23.944], [4.418, 1.032, 19.666], [5.297, 3.01, 17.038], [0.916, 6.706, 21.934], [0.661, 8.849, 16.48], [3.278, 8.969, 14.358], [5.19, 10.3, 14.748], [6.765, 8.212, 18.75], [5.201, 8.641, 16.06], [9.36, 8.578, 13.669], [2.979, 3.994, 16.778], [9.637, 10.345, 14.481], [2.774, 5.44, 12.527], [8.505, 4.101, 11.764], [5.099, 3.756, 14.528], [2.99, 3.598, 13.432], [4.148, 0.536, 17.773], [5.394, 5.814, 16.808], [1.696, 0.03, 13.017], [4.356, 4.518, 18.212], [3.555, 5.918, 14.428], [7.977, 3.814, 18.3], [9.218, 3.741, 14.871], [7.295, 3.621, 15.478], [2.881, 7.317, 16.022], [8.311, 5.575, 13.914], [1.967, 7.136, 19.667]]}, "structure_after_r2SCAN": {"cell_angstrom": [10.5, 10.5, 29.0], "elements": "Si O O Si O O Si O O O O O O O O O O O Si Si O Si O O O O Si Si O O Si O O Si Si O Si O Si Si O O O O Si Si O O O O O O O Si Si O O O Si Si Si O O Si O O O Si O O O Si O O O O Hf O O O O Hf O O O O Hf O O O O O O Hf O Hf O O Hf O O O O Hf Hf Hf Hf Hf O Hf Hf Hf Hf O Hf Hf Hf O Hf O O O O Hf O Hf O O O O O O O O O O Hf O O Hf O Hf O O O O Po O O Po O O Po O La O O O O Po O O Po O La O Po", "tags": "00100110100011011001000010011011101100100111100001101101110010010111010111121121111211222212122221221222112121112122112211122111221212221122211211111111111111111111111", "positions_angstrom": [[9.808, 4.388, 5.852], [6.827, 3.411, 7.646], [2.538, 8.43, 11.796], [0.954, 9.727, 6.299], [6.502, 7.398, 5.303], [4.953, 6.819, 9.747], [2.955, 4.464, 8.985], [2.878, 5.903, 8.208], [8.623, 7.483, 9.619], [0.759, 0.532, 5.313], [5.803, 4.938, 5.855], [9.678, 7.114, 7.307], [9.639, 6.624, 11.808], [2.621, 2.084, 11.402], [9.866, 4.404, 7.466], [3.094, 8.373, 9.081], [8.822, 1.589, 11.688], [4.779, 7.23, 7.14], [6.358, 0.833, 6.287], [8.547, 0.179, 10.945], [8.28, 4.0, 5.457], [10.03, 7.358, 5.744], [0.396, 3.266, 5.359], [7.738, 0.859, 7.186], [6.171, 4.553, 10.032], [0.888, 8.255, 5.618], [6.811, 3.658, 6.049], [10.01, 6.942, 10.256], [1.786, 10.32, 10.239], [4.859, 0.7, 7.003], [0.075, 4.154, 8.872], [4.76, 5.673, 12.213], [5.755, 1.696, 12.639], [3.263, 0.778, 7.438], [5.806, 3.39, 8.961], [3.042, 4.752, 10.548], [3.914, 7.117, 8.483], [10.159, 9.804, 7.321], [5.765, 1.044, 11.156], [6.037, 6.415, 6.498], [4.265, 3.652, 8.464], [0.238, 3.158, 12.522], [5.939, 2.036, 9.859], [1.591, 3.686, 8.631], [5.664, 5.853, 10.835], [0.844, 1.93, 6.164], [7.196, 6.24, 7.657], [6.655, 10.052, 5.306], [10.175, 5.834, 5.177], [0.809, 8.287, 13.74], [10.54, 5.559, 9.67], [2.39, 1.992, 6.727], [0.672, 7.99, 10.043], [3.0, 0.882, 10.461], [7.415, 8.677, 5.7], [9.282, 9.48, 11.746], [9.861, 3.119, 9.886], [3.322, 1.236, 8.944], [9.21, 0.554, 7.833], [8.287, 7.394, 8.075], [1.968, 9.293, 13.112], [6.299, 2.237, 5.442], [8.869, 8.301, 5.056], [2.054, 8.751, 10.252], [10.222, 1.77, 7.364], [6.952, -0.066, 11.03], [4.366, 0.189, 11.025], [8.312, 5.757, 12.266], [7.6, 8.695, 7.343], [9.038, 0.305, 9.412], [2.43, 9.941, 6.967], [9.523, 3.005, 11.462], [8.985, 2.363, 16.223], [8.155, 8.253, 15.808], [6.161, 5.577, 20.107], [5.787, 9.51, 23.811], [7.666, 10.393, 19.308], [9.911, 5.094, 16.252], [2.289, 9.512, 23.813], [8.128, 6.692, 17.824], [9.397, 0.708, 20.149], [6.376, 7.79, 16.717], [7.021, 6.414, 11.564], [4.033, 7.107, 21.809], [2.208, 5.693, 20.12], [2.841, 2.991, 18.801], [4.032, 3.109, 23.385], [9.285, 7.071, 23.77], [0.535, 9.832, 22.0], [2.285, 4.258, 23.823], [6.342, 1.152, 15.699], [5.783, 1.816, 23.756], [3.667, 1.797, 14.817], [2.286, 0.447, 22.28], [0.528, 1.861, 21.8], [5.787, 0.447, 22.283], [4.031, 1.856, 21.8], [8.886, 8.647, 19.51], [9.287, 0.451, 22.286], [9.287, 9.514, 23.818], [8.974, 5.701, 20.159], [4.036, 9.83, 21.994], [7.536, 1.86, 21.804], [4.037, 8.363, 23.39], [9.405, 8.4, 17.46], [9.588, 5.086, 18.277], [0.533, 3.109, 23.39], [10.206, 0.696, 16.19], [5.78, 4.258, 23.813], [0.548, 1.763, 19.656], [7.496, 7.095, 19.711], [7.113, 3.594, 19.988], [7.538, 8.363, 23.39], [7.337, 1.823, 18.764], [5.784, 5.698, 22.289], [2.284, 5.698, 22.296], [2.634, 2.16, 16.767], [3.139, 7.342, 18.165], [0.536, 8.365, 23.395], [9.283, 1.818, 23.761], [-0.148, 3.514, 19.17], [2.281, 0.694, 20.172], [1.126, 1.906, 15.239], [9.285, 5.701, 22.296], [7.539, 7.109, 21.808], [1.841, 2.159, 13.246], [0.965, 1.302, 17.725], [5.771, 10.83, 20.159], [7.536, 4.583, 22.003], [7.54, 9.832, 21.998], [0.289, 6.901, 18.238], [2.286, 7.07, 23.766], [5.254, 3.157, 19.752], [2.281, 1.816, 23.751], [0.535, 4.584, 22.008], [5.789, 7.067, 23.761], [7.036, 2.547, 16.91], [8.738, 10.361, 17.522], [4.031, 4.58, 21.998], [7.534, 3.112, 23.39], [9.283, 4.26, 23.822], [4.1, 1.402, 19.556], [5.156, 3.38, 17.075], [0.531, 7.112, 21.812], [0.454, 9.221, 16.503], [3.143, 9.435, 14.184], [5.053, 10.814, 14.382], [6.502, 8.609, 18.563], [5.135, 9.012, 15.843], [9.285, 8.752, 13.692], [2.86, 4.269, 16.565], [9.404, 10.556, 14.435], [2.734, 5.699, 12.395], [8.476, 4.194, 11.869], [4.741, 4.537, 14.939], [2.832, 3.948, 13.422], [3.807, 0.839, 17.664], [5.154, 6.239, 16.564], [1.378, 0.241, 12.855], [3.986, 4.645, 18.295], [3.306, 6.392, 14.29], [7.753, 4.173, 18.208], [9.059, 4.059, 14.81], [7.14, 3.999, 15.359], [2.89, 7.9, 15.938], [8.353, 5.881, 13.868], [1.752, 7.528, 19.583]]}, "run_times": ["melt and quench of 2 cells with the learned potential PET-MAD, 64 runs (167 atoms): 2,121 to 5,614 s each on 4 vCPUs (AMD EPYC, Intel Xeon).", "r²SCAN relaxation, 128 runs (167 atoms): 525 to 2,650 s each on 16 vCPUs (AMD EPYC, Intel Xeon).", "HSE06 single point, 4 runs (167 atoms): 605 to 1,013 s each on 16 vCPUs (AMD EPYC)."]}